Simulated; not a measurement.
{"formula": "BeZnGe2As4", "space_group": "I-42m", "property": "point defect", "of": {"defect": "Be on Zn's site"}, "method": {"name": "r²SCAN supercell at one k-point, searched from several starting structures in PBEsol, corrected for its size, and set against HSE06's band edges", "program": "VASP 6.6.1, with our DFT code for the band edges and the permittivity, and pydefect 0.10.1 for the correction", "known_error": "This sort of defect wasn't checked systematically, but donors' levels deeper than 0.1 eV were 0.4 eV from measured ones on average, and anion vacancies' 0.6 eV; formation energies were 0.5 eV off for Schottky and Frenkel pairs, nearly all in halides, and a like calculation of neutral oxygen vacancies was 0.8 eV off; those tests had no host whose gap r²SCAN closes."}, "notes": ["Charges from +2 to −2 were calculated, in a supercell of 48 atoms whose images lie 10.3 Å apart. There, at one mean-value k-point, away from Γ, VASP relaxed 15 defect structures with PBEsol, and then, with r²SCAN, the best at each charge that the defect held. A relaxation stops, often at its first step in the second functional, once it is predicted to gain under 4 meV more in the first or 8 meV in the second, and that gain is counted. One that runs out of steps may have up to 50 meV left. The size correction (after Kumagai and Oba) uses a static permittivity of 12.9 to 13.2 by axis, from our DFT code's perturbation theory with r²SCAN. That functional gives this crystal a direct gap of only 0.35 eV, so the permittivity is a rough one, from a coarse k-mesh that avoids the points of high symmetry.", "An electron that might trap itself beside it wasn't sought. Only the nearest neighbours are listed, so longer bonds may be left out."], "caution": "The crystal's structure or ground state is in some doubt; see the notes after the results.", "structure": {"cell": {"a": 5.536, "c": 10.987}, "sites": [["Be", "2a", 0, 0, 0], ["Zn", "2b", 0, 0, 0.5], ["Ge", "4d", 0, 0.5, 0.25], ["As", "8i", 0.2367, 0.2367, 0.1157]], "relaxed_in": "r²SCAN", "starting_structure": "a calculated one from the Alexandria database"}, "values": {"host_band_gap_eV": 0.46, "stable_charges": [0], "transition_levels": [], "formation_energy_with_fermi_level_at_valence_band_top_eV": {"0": -0.04}, "formation_energy_with_fermi_level_in_mid_gap_eV": -0.04, "growth_for_these_energies": {"favours_the_defect": "most", "chemical_potentials_from_elements_at_0_K_eV": {"Be": -0.16, "Zn": -0.09}, "in_equilibrium_with": ["the phases into which the crystal would decompose, in its place", "solid BeGeAs₂ from the Materials Project", "solid ZnGeAs₂ from the Materials Project"]}}, "ground_state": {"method": "r²SCAN", "program": "our DFT code", "energy_above_hull_meV_per_atom": 15, "magnetic_order": "none"}, "notes_on_the_results": {"notes": ["Aligned by the mean electrostatic potential, HSE06's valence-band top lies 0.20 eV below r²SCAN's, and its conduction-band bottom 0.17 eV above r²SCAN's, whose gap is 0.09 eV with the supercell's settings. Unless it is said below, a deep level stays put while those edges move, so its depth changes by that edge's shift.", "The defect is neutral at every Fermi level, with no level in the gap.", "At a charge of 0, it has 4 As at 2.28 Å, where Zn had 4 As at 2.42 Å.", "These energies put the crystal 15 meV per atom above its competing phases of other formulas, which is within the functional's error, so it is taken as level with them, which narrows the chemical potentials' range or fixes them.", "When neutral it costs about nothing, so it mixes freely with the host.", "The remaining notes are on the crystal's structure and ground state.", "In r²SCAN, a gap as narrow as this crystal's is often half the real one, or less."]}, "run_times": {"this_property": ["Our DFT code, r²SCAN single point, 2 runs (8 atoms): 6 s (75 k-points) and 9 s (245 k-points) on 4 vCPUs (AMD EPYC).", "Our DFT code, r²SCAN single point with band energies, 4 runs (8 atoms, 147 k-points): from 8 s (bands at 7 k-points) to 17 s (bands at 90 k-points) on 4 vCPUs (AMD EPYC), summing to 41 s.", "Our DFT code, HSE06 single point with band energies, 2 runs (8 atoms, 5×5×5 k-mesh, bands at 3 k-points): 78 to 80 s each on 16 vCPUs (AMD EPYC).", "Our DFT code, r²SCAN DFPT permittivity and Born charges with their ground state (8 atoms, 75 k-points): 11 min on 4 vCPUs (AMD EPYC).", "Our DFT code, r²SCAN DFPT Γ-point phonons with their ground state (8 atoms, 75 k-points): 7.8 min on 16 vCPUs (AMD EPYC).", "pydefect, finite-size charge corrections, 12 runs: 2 to 4 s each on 4 vCPUs (AMD EPYC), summing to 40 s.", "Its runs, timed or not, include those on the perfect crystal, and any on an element, but not those behind its hull of competing phases."]}}